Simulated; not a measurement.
{"formula": "U2H2I3Br", "space_group": "P3m1", "property": "relaxed structure and formation energy", "method": {"name": "r²SCAN+rVV10", "program": "dft", "known_error": "On compounds of Pa to Cm in our tests, with or without rVV10, it missed over 50 measured formation enthalpies by 0.07 to 0.08 eV per atom and 147 volumes by 2.2% on average. Its competing phases and elements may have used any of our builds. Put on one zero, their energies agreed within 0.13 meV per atom in nine of ten, but about one magnetic run in fifty ended in another state."}, "notes": ["A learned potential took the relaxation's first steps, and DFT finished it. No distortion of lower symmetry was looked for, except any that an order of spins or orbitals brings, so the crystal may be unstable against one.", "The values with spin–orbit coupling rest on a further run, with no atom moved and the spins started along c. All the others leave it out. With Pa to Cm we haven't tested the coupling's effect on the formation energy against measurement, and it can differ much between functionals and between programs.", "The hull is built from a list of measured and predicted phases of these elements, in the same method. Most of those were relaxed by a learned potential and then loosely by DFT, which in a few left the potential's cell as it was.", "In our tests the cohesive energies of Th to Cm missed by up to 1 eV per atom.", "The formation energy leaves out zero-point energy, which matters with so much hydrogen.", "A label such as U1 counts that element's sites, in the structure's order.", "Our list of phases has no other structure of this formula, so none was compared.", "A partly filled 5f shell has several states in r²SCAN, and a calculation can end in one that is up to 0.1 eV per atom above the lowest, with another gap and another ranking of the magnetic orders.", "The moments on uranium are the spins alone, without the orbital moment, which opposes the spin and is usually as large or larger. The real moments on uranium, and their order, may be quite different, or they may vanish.", "Uranium has no stable isotope, so this crystal is radioactive.", "r²SCAN+rVV10 can choose the wrong magnetic order, or give one to a crystal that really has none."], "caution": "Some of these results are doubtful; see the notes after them.", "structure": {"cell": {"a": 4.067, "c": 15.169}, "sites": [["U", "1a", 0, 0, 0], ["U", "1a", 0, 0, 0.4854], ["H", "1b", "1/3", "2/3", 0.4876], ["H", "1c", "2/3", "1/3", 0.9999], ["I", "1b", "1/3", "2/3", 0.1441], ["I", "1b", "1/3", "2/3", 0.8559], ["I", "1c", "2/3", "1/3", 0.6294], ["Br", "1c", "2/3", "1/3", 0.3587]], "relaxed_in": "r²SCAN+rVV10", "before_relaxation": {"source": "a calculated one from the Open Quantum Materials Database", "space_group": "P3m1", "cell": {"a": 3.915, "c": 15.96}, "sites": [["U", "1a", 0, 0, 0], ["U", "1a", 0, 0, 0.4913], ["H", "1b", "1/3", "2/3", 0.4935], ["H", "1c", "2/3", "1/3", 0.9997], ["I", "1b", "1/3", "2/3", 0.1382], ["I", "1b", "1/3", "2/3", 0.8618], ["I", "1c", "2/3", "1/3", 0.6295], ["Br", "1c", "2/3", "1/3", 0.3681]]}}, "values": {"formation_energy_eV_per_atom": -1.12, "energy_above_hull_meV_per_atom": 1, "cohesive_energy_eV_per_atom": 3.94, "band_gap_eV": 0.79, "gap_is_direct": false, "least_direct_gap_eV": 0.82, "density_g_per_cm3": 7.17, "volume_Å3_per_atom": 27.16, "magnetic_order": "ferrimagnetic", "kind_of_order_is_decided_in_this_method": true, "net_moment_μB_per_formula_unit": 0.0, "formation_energy_with_spin_orbit_eV_per_atom": -1.081, "band_gap_with_spin_orbit_eV": 0.69, "dimensions_of_bonding": 2, "is_polar": true, "nearest_neighbours_Å": {"U–H": 2.35, "U–Br": 3.03, "H–I": 3.18, "U–I": 3.21}, "neighbours": {"U1": "3 H at 2.35 Å and 6 I at 3.21 Å [UH₃I₆ tricapped trigonal prism]", "U2": "3 H at 2.35 Å, 3 Br at 3.03 Å and 3 I at 3.21 Å", "H1 and H2": "3 U at 2.35 Å", "I1 and I2": "3 U at 3.21 Å", "I3": "3 H at 3.18 Å and 3 U at 3.21 Å", "Br": "3 U at 3.03 Å"}, "lowest_mixture_of_other_formulas": [{"formula": "UHI2", "space_group": "P6_3/mmc", "share_of_atoms": 0.75, "formation_energy_eV_per_atom": -1.039, "structure_is_from": "OQMD"}, {"formula": "UHBr2", "space_group": "P6_3/mmc", "share_of_atoms": 0.25, "formation_energy_eV_per_atom": -1.366, "structure_is_from": "OQMD"}], "energy_above_that_mixture_meV_per_atom": 1}, "notes_on_the_results": {"notes": ["Through its 3 H and 6 I, U1 shares faces with 6 U. Through its 3 H, 3 I and 3 Br, U2 shares faces with 6 U.", "The strongest bonds, judged by their lengths, form layers, and the shortest contact between those is I–Br at 4.01 Å.", "The formation energy is relative to α-U, H₂ molecules, solid I₂ and solid Br₂.", "Its opposed U moments are equal, as in an antiferromagnet, and it counts as ferrimagnetic only because the cell that was calculated lacks the symmetry that relates their sites in the structure that is given.", "In its magnetic order, a distortion shifts atoms by up to 0.02 Å, which is averaged out in the structure that is given.", "Both edges of the gap belong to the spin of the negative moments. Its gap is called direct or indirect in the zone of the magnetic cell, which is twice as large as the crystal's primitive cell and folds its bands. r²SCAN puts the filled 5f levels of uranium too high and the empty ones too low, so the real gap may be much wider than r²SCAN's, as it was by 1.5 to 2 eV in our tests of three dioxides.", "Spin–orbit coupling changes the gap by at most a third, and on average narrows the direct gaps by under a third of the least one, so the bands are taken not to be inverted by it."]}, "run_times": {"relaxation_and_ground_state": ["The learned potential PET-OMat, first guess at the structure, which DFT may not use (8 atoms): 9 s on 4 vCPUs (AMD EPYC).", "r²SCAN+rVV10 single point, 6 runs (spin-polarised): from 77 s (8 atoms, 98 k-points, light settings) to 2.6 min (16 atoms, 49 k-points, light settings) on 4 vCPUs (Intel Xeon), summing to 11 min.", "r²SCAN+rVV10 single point, 10 runs (spin-polarised): from 19 s (16 atoms, 48 k-points, light settings) to 8.3 min (32 atoms, 24 k-points, light settings) on 16 vCPUs, summing to 27 min.", "r²SCAN+rVV10 relaxation, with its SCF unconverged, 9 runs (spin-polarised): from 3.0 min (8 atoms, 225 k-points) to 57 min (32 atoms, 144 k-points) on 16 vCPUs (Intel Xeon), summing to 2.5 h.", "r²SCAN+rVV10 relaxation, 6 runs (spin-polarised): from 12 min (16 atoms, 40 k-points, 7 steps) to 43 min (16 atoms, 49 k-points, 8 steps) on 16 vCPUs, summing to 1.9 h.", "r²SCAN+rVV10 relaxation, 5 runs (spin-polarised): from 43 min (16 atoms, 288 k-points, 6 steps) to 2.5 h (32 atoms, 144 k-points, 5 steps) on 32 vCPUs (Intel Xeon), summing to 6.0 h.", "r²SCAN+rVV10 single point (8 atoms, 98 k-points, light settings): 15 s on 4 vCPUs (Intel Xeon).", "r²SCAN+rVV10 single point with band energies, 3 runs (16 atoms, spin-polarised): from 5.9 min (288 k-points, bands at 32 k-points) to 16 min (288 k-points, bands at 111 k-points) on 16 vCPUs, summing to 28 min.", "r²SCAN+rVV10+SOC single point with band energies, 2 runs (16 atoms, 36 k-points): 25 min (bands at 9 k-points) and 29 min (with a search for the band edges over many further k-points) on 16 vCPUs.", "Together these used 294 vCPU-hours."]}}